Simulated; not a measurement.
{"series": "Splitting the dimer of M(iPr)3, in the gas", "what_changes": "the central atom, M", "about": "These values are gathered from the members' own records, and the series may have further members that aren't given here. A pair of members is compared in the methods that have both. The methods disagree on it if two put it in opposite orders, each by more than any stated margin, and it's otherwise too close to tell if one is within that margin. Signs are counted likewise. A percentage is null where the mean size is within the margin. Agreement between methods doesn't show that they're right.", "quantities": [{"quantity": "the reaction's enthalpy at 298 K, in kJ/mol", "methods_and_checks": ["Single points, in Gaussian bases, on PBE0-D3(BJ) structures, with shared vibrational and spin–orbit terms. CCSD(T) is in a triple-zeta basis, with MP2's correction to quadruple zeta. A member may never have been made. The check that follows covers only the members that are marked as within it. On 20 measured enthalpies of splitting dimers (halides of Li, Na, K, Al, Ga, In, Sn and Fe, and Al2Me6), ωB97M-V is off by a mean of 5 kJ/mol (3.1%), and passes the marks that were set beforehand."], "members": [{"member": "Sc(iPr)3", "note": "The dimer is bridged by 2 iPr.", "ωB97M-V": 189.1, "PBE0-D3(BJ)": 191.6, "r²SCAN-D4": 173.9, "ωB97M(2)": 200.4}, {"member": "Y(iPr)3", "note": "The dimer is bridged by 3 iPr.", "ωB97M-V": 218.6, "PBE0-D3(BJ)": 198.6, "r²SCAN-D4": 187.1, "ωB97M(2)": 220.0}, {"member": "La(iPr)3", "note": "The dimer is bridged by 2 iPr.", "ωB97M-V": 165.7, "PBE0-D3(BJ)": 151.1, "r²SCAN-D4": 140.5, "ωB97M(2)": 170.6}, {"member": "B(iPr)3", "note": "The lowest dimer found is a loose pair, with no bonded bridge.", "ωB97M-V": 15.1, "PBE0-D3(BJ)": 14.3, "r²SCAN-D4": 12.8, "ωB97M(2)": 12.2}, {"member": "Al(iPr)3", "note": "It's within the check. The dimer is bridged by 2 iPr.", "ωB97M-V": 94.5, "PBE0-D3(BJ)": 93.3, "r²SCAN-D4": 92.0, "ωB97M(2)": 82.7}, {"member": "Ga(iPr)3", "note": "It's within the check. The lowest dimer found is a loose pair, with no bonded bridge.", "ωB97M-V": 34.8, "PBE0-D3(BJ)": 32.4, "r²SCAN-D4": 30.1, "ωB97M(2)": 30.1}, {"member": "In(iPr)3", "note": "It's within the check. The lowest dimer found is only partly bridged, by contacts that are longer than usual bonds.", "ωB97M-V": 51.5, "PBE0-D3(BJ)": 43.7, "r²SCAN-D4": 46.6, "ωB97M(2)": 47.5}], "agreement": {"margin": 4.0, "all methods": {"on_each_member's_sign": {"agree": 7, "disagree": 0}, "on_each_pair's_order": {"agree": 21, "disagree": 0}}, "PBE0-D3(BJ) against ωB97M-V": {"on_each_member's_sign": {"agree": 7, "disagree": 0}, "on_each_pair's_order": {"agree": 21, "disagree": 0}, "mean_difference": -6.33, "mean_absolute_difference_as_percent_of_the_mean_size": 6.4, "mean_absolute_difference_in_changes_between_members_as_percent_of_their_mean_size": 9.8}, "r²SCAN-D4 against ωB97M-V": {"on_each_member's_sign": {"agree": 7, "disagree": 0}, "on_each_pair's_order": {"agree": 21, "disagree": 0}, "mean_difference": -12.3, "mean_absolute_difference_as_percent_of_the_mean_size": 11.2, "mean_absolute_difference_in_changes_between_members_as_percent_of_their_mean_size": 13.9}, "ωB97M(2) against ωB97M-V": {"on_each_member's_sign": {"agree": 7, "disagree": 0}, "on_each_pair's_order": {"agree": 21, "disagree": 0}, "mean_difference": -0.829, "mean_absolute_difference_as_percent_of_the_mean_size": 5.3, "mean_absolute_difference_in_changes_between_members_as_percent_of_their_mean_size": 9.1}}}]}